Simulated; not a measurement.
{"material": "amorphous Si₀.₇Be₀.₃O₁.₇ on monolayer MoS₂", "family": "amorphous insulators on monolayer channels", "design": {"channel": "MoS2", "host": "Si", "guest": "Be", "share": 0.3, "nitrogen": 0}, "what": "one cell of amorphous Si₀.₇Be₀.₃O₁.₇", "formula": "Be14O78Si32", "method": "Quenched from the melt with the learned potential PET-MAD, which also gave the vibrations, and relaxed with its cell in r²SCAN (our DFT code). The gap with vibrations is from one snapshot, so its difference from the gap at rest is noisy. A gap is at Γ. It passes over one filled level for every 20 anions, and up to as many empty ones that are spread over fewer than ten atoms. The optical permittivity is from r²SCAN in VASP.", "check_against_measurements": {"summary": "This method failed its check, against 20 barriers for holes by photoemission on MoS₂ and WS₂ of one or more layers. A change of insulator was 1.31 eV off (root mean square), where 0.5 was allowed and predicting no change gives 1.28. The values were 1.0 eV off, and the worst, one each of TiO₂ and ZnO, 2.5 eV. Three changes of channel on silica were 0.95 eV off, against 0.57. Six conduction edges by internal photoemission were from 0.4 eV too low to 1.4 eV too high. These figures are from before hydrogen was tethered to the anions in the melt. The channel's gap, which the barrier for electrons subtracts, is unchecked, as are the density, the permittivity and the bonds.", "properties": {}}, "caveats": ["By our own rule, a cell is partly crystallised if its cations' strongest Bragg peak is over half a perfect crystal's. Glassy ones have 0.15 to 0.4 of it, and some lie between.", "The hybrid's gaps of these glasses can miss those of real films by about 2 eV either way. Silica's is 9.9 eV against a measured 8.9 (Afanas'ev and Stesmans, 2000)."], "quench_ps": 13.8, "partly_crystallised": false, "density_g_cm3": 2.311, "optical_permittivity_zz": 2.278, "gap_ev": {"r2scan": 5.471, "hse06": 6.608, "dielectric_dependent_pbe0": 9.331, "dielectric_dependent_pbe0_with_vibrations": 8.943}, "cations": {"Be": {"anions_around": 3.429, "median_bond_angstrom": 1.594}, "Si": {"anions_around": 4.0, "median_bond_angstrom": 1.621}}, "largest_force_left_ev_angstrom": 0.051, "structure_from_learned_potential": {"lattice_angstrom": [[11.829, 0.0, 0.0], [0.0, 11.829, 0.0], [0.0, 0.0, 11.829]], "sites_fractional": [["Be", 0.3546, 0.7505, 0.6063], ["Si", 0.6513, 0.3014, 0.5561], ["O", 0.3677, 0.7388, 0.7375], ["Be", 0.3288, 0.426, 0.7759], ["O", 0.0578, 0.1133, 0.1226], ["O", 0.6488, 0.2772, 0.0567], ["O", 0.8695, 0.5374, 0.5531], ["Si", 0.7644, 0.7884, 0.0491], ["Si", 0.7423, 0.9785, 0.6894], ["O", 0.5293, 0.5442, 0.3874], ["Si", 0.2904, 0.3797, 0.3695], ["O", 0.5577, 0.471, 0.0224], ["Be", 0.5053, 0.6597, 0.4413], ["O", 0.0206, 0.6859, 0.189], ["O", 0.9212, 0.4203, 0.7456], ["O", 0.2644, 0.18, 0.1772], ["Si", 0.306, 0.5676, 0.5516], ["Si", 0.4103, 0.9733, 0.6044], ["O", 0.1241, 0.5593, 0.0376], ["Si", 0.1303, 0.6764, 0.1095], ["O", 0.2822, 0.5089, 0.6742], ["O", 0.8075, 0.7302, 0.9243], ["O", 0.9811, 0.225, 0.2989], ["O", 0.1343, 0.6796, 0.7876], ["O", 0.3965, 0.8218, 0.1663], ["Si", 0.6371, 0.8778, 0.4846], ["O", 0.9932, 0.4074, 0.4227], ["O", 0.903, 0.8036, 0.3449], ["Be", 0.5656, 0.0916, 0.6061], ["O", 0.5043, 0.6476, 0.9494], ["O", 0.8518, 0.1399, 0.1127], ["Be", 0.5152, 0.5275, 0.907], ["Si", 0.5379, 0.4147, 0.3629], ["O", 0.1848, 0.2944, 0.3946], ["O", 0.6172, 0.0314, 0.7247], ["Si", 0.4226, 0.8665, 0.2957], ["O", 0.216, 0.1988, 0.6536], ["O", 0.3443, 0.8699, 0.5515], ["Si", 0.2986, 0.3052, 0.134], ["Si", 0.026, 0.746, 0.7439], ["O", 0.1455, 0.9674, 0.8806], ["O", 0.5704, 0.388, 0.2317], ["O", 0.9059, 0.0128, 0.2722], ["Si", 0.5092, 0.3365, 0.7636], ["O", 0.8447, 0.0611, 0.6811], ["Be", 0.2154, 0.5821, 0.7727], ["O", 0.2348, 0.6683, 0.197], ["Si", 0.1305, 0.1229, 0.5867], ["O", 0.1418, 0.8341, 0.4172], ["O", 0.8785, 0.5828, 0.3275], ["O", 0.0408, 0.7854, 0.6133], ["O", 0.7289, 0.8873, 0.5887], ["O", 0.547, 0.3472, 0.635], ["Si", 0.9514, 0.1251, 0.2079], ["O", 0.1418, 0.0193, 0.2886], ["Be", 0.6154, 0.9408, 0.8225], ["O", 0.4197, 0.3422, 0.3948], ["O", 0.7149, 0.1018, 0.9491], ["O", 0.6325, 0.7905, 0.0521], ["Si", 0.1102, 0.7357, 0.5064], ["Be", 0.5493, 0.7663, 0.9594], ["Si", 0.8731, 0.9335, 0.3785], ["O", 0.933, 0.9749, 0.4889], ["Si", 0.7676, 0.0428, 0.064], ["O", 0.2337, 0.9807, 0.0838], ["Si", 0.8223, 0.4686, 0.6615], ["Be", 0.0615, 0.9707, 0.7877], ["O", 0.4231, 0.1134, 0.6075], ["O", 0.4209, 0.6401, 0.5491], ["O", 0.8615, 0.5194, 0.9337], ["O", 0.2842, 0.3985, 0.2336], ["O", 0.8114, 0.7259, 0.1589], ["O", 0.2254, 0.6819, 0.5592], ["O", 0.4045, 0.7326, 0.3437], ["O", 0.4268, 0.2999, 0.0863], ["O", 0.6024, 0.2713, 0.8402], ["O", 0.7447, 0.5509, 0.7501], ["O", 0.378, 0.2912, 0.7577], ["O", 0.5387, 0.9664, 0.5392], ["O", 0.4421, 0.5939, 0.1663], ["O", 0.8242, 0.9151, 0.0154], ["Si", 0.3952, 0.8444, 0.8149], ["O", 0.3927, 0.9599, 0.7411], ["Si", 0.6978, 0.2396, 0.9354], ["Si", 0.3674, 0.6927, 0.2123], ["Si", 0.909, 0.3993, 0.881], ["O", 0.2172, 0.3472, 0.0341], ["O", 0.529, 0.8534, 0.8633], ["O", 0.1364, 0.787, 0.0288], ["Si", 0.151, 0.4449, 0.9676], ["Si", 0.5495, 0.3583, 0.103], ["O", 0.9739, 0.8625, 0.8063], ["O", 0.8177, 0.3006, 0.9071], ["O", 0.76, 0.3577, 0.6178], ["O", 0.6518, 0.1679, 0.5538], ["O", 0.0473, 0.6273, 0.4527], ["O", 0.197, 0.0398, 0.5003], ["O", 0.9202, 0.6613, 0.7564], ["O", 0.6824, 0.0029, 0.1579], ["O", 0.0336, 0.3823, 0.9313], ["Be", 0.8527, 0.8641, 0.8714], ["Si", 0.9458, 0.5356, 0.439], ["O", 0.0566, 0.0393, 0.6715], ["O", 0.7291, 0.936, 0.3826], ["Si", 0.2022, 0.9555, 0.394], ["O", 0.2691, 0.4928, 0.4447], ["Be", 0.6516, 0.9608, 0.2714], ["O", 0.4673, 0.4591, 0.8121], ["Si", 0.0476, 0.2816, 0.4071], ["Be", 0.5137, 0.5881, 0.0668], ["Si", 0.1803, 0.0724, 0.1674], ["Be", 0.9391, 0.0284, 0.6036], ["O", 0.0353, 0.1982, 0.5169], ["O", 0.5974, 0.7539, 0.4631], ["O", 0.5411, 0.9224, 0.3167], ["O", 0.2322, 0.4799, 0.8611], ["O", 0.3244, 0.8488, 0.9304], ["Be", 0.3399, 0.1971, 0.6718], ["O", 0.7453, 0.9044, 0.8088], ["Si", 0.2057, 0.897, 0.9785], ["O", 0.3291, 0.9498, 0.345], ["Si", 0.8277, 0.6156, 0.843], ["Si", 0.9045, 0.6989, 0.2574], ["O", 0.6395, 0.3548, 0.4324]]}, "structure_after_r2scan": {"lattice_angstrom": [[12.086, -0.163, 0.159], [-0.163, 11.454, -0.03], [0.159, -0.03, 11.804]], "sites_fractional": [["Be", 0.3961, 0.7555, 0.619], ["Si", 0.6452, 0.3072, 0.5496], ["O", 0.4275, 0.7522, 0.7419], ["Be", 0.3261, 0.4272, 0.7792], ["O", 0.0559, 0.1113, 0.119], ["O", 0.634, 0.2774, 0.0509], ["O", 0.8833, 0.544, 0.5559], ["Si", 0.7674, 0.7711, 0.0528], ["Si", 0.7465, 0.9815, 0.6948], ["O", 0.5159, 0.5419, 0.3831], ["Si", 0.286, 0.3749, 0.364], ["O", 0.5716, 0.4891, 0.0164], ["Be", 0.4977, 0.6588, 0.4391], ["O", 0.0317, 0.6912, 0.1978], ["O", 0.9105, 0.4042, 0.7411], ["O", 0.2657, 0.1823, 0.1695], ["Si", 0.299, 0.5691, 0.5524], ["Si", 0.4167, 0.9777, 0.6155], ["O", 0.1091, 0.5526, 0.0389], ["Si", 0.1322, 0.6748, 0.107], ["O", 0.2819, 0.5101, 0.6779], ["O", 0.8072, 0.7246, 0.9214], ["O", 0.9761, 0.2181, 0.2979], ["O", 0.1465, 0.6887, 0.7837], ["O", 0.4079, 0.8327, 0.1655], ["Si", 0.638, 0.8758, 0.4975], ["O", 0.9945, 0.4009, 0.4252], ["O", 0.8904, 0.7935, 0.3448], ["Be", 0.5747, 0.0942, 0.6185], ["O", 0.4962, 0.6664, 0.9481], ["O", 0.8495, 0.1351, 0.1076], ["Be", 0.5082, 0.5426, 0.9109], ["Si", 0.526, 0.4094, 0.3559], ["O", 0.1792, 0.2863, 0.3831], ["O", 0.6305, 0.0453, 0.736], ["Si", 0.4223, 0.8733, 0.2989], ["O", 0.2165, 0.2067, 0.6508], ["O", 0.3522, 0.8687, 0.5648], ["Si", 0.2944, 0.3136, 0.1259], ["Si", 0.0327, 0.7411, 0.7456], ["O", 0.1517, 0.9644, 0.8692], ["O", 0.5605, 0.3873, 0.224], ["O", 0.9, 0.0026, 0.2648], ["Si", 0.5048, 0.3418, 0.7651], ["O", 0.8477, 0.0672, 0.6736], ["Be", 0.2085, 0.577, 0.7727], ["O", 0.2445, 0.6688, 0.1779], ["Si", 0.1322, 0.1253, 0.5866], ["O", 0.1419, 0.8357, 0.4167], ["O", 0.8818, 0.5669, 0.3226], ["O", 0.0354, 0.7765, 0.6125], ["O", 0.7273, 0.8814, 0.5991], ["O", 0.549, 0.3563, 0.6372], ["Si", 0.9474, 0.1195, 0.2018], ["O", 0.1416, 0.0214, 0.2849], ["Be", 0.6365, 0.9794, 0.8558], ["O", 0.4099, 0.3306, 0.3848], ["O", 0.6928, 0.0868, 0.955], ["O", 0.637, 0.7516, 0.0658], ["Si", 0.1088, 0.7326, 0.5039], ["Be", 0.5533, 0.7807, 0.9723], ["Si", 0.8678, 0.928, 0.378], ["O", 0.9313, 0.972, 0.4841], ["Si", 0.758, 0.0364, 0.0713], ["O", 0.2288, 0.9805, 0.0759], ["Si", 0.825, 0.4679, 0.6566], ["Be", 0.0638, 0.9697, 0.7842], ["O", 0.4252, 0.1206, 0.6077], ["O", 0.4154, 0.6402, 0.5488], ["O", 0.8494, 0.502, 0.9346], ["O", 0.2831, 0.4064, 0.2298], ["O", 0.8266, 0.7054, 0.1507], ["O", 0.2134, 0.6737, 0.5572], ["O", 0.3981, 0.7339, 0.3405], ["O", 0.4175, 0.324, 0.0673], ["O", 0.5937, 0.2696, 0.8375], ["O", 0.7519, 0.553, 0.7457], ["O", 0.3762, 0.2932, 0.7583], ["O", 0.5457, 0.9664, 0.5567], ["O", 0.4544, 0.6018, 0.1607], ["O", 0.8125, 0.908, 0.026], ["Si", 0.4207, 0.8586, 0.8286], ["O", 0.405, 0.975, 0.7542], ["Si", 0.6828, 0.2328, 0.9317], ["Si", 0.373, 0.6966, 0.2041], ["Si", 0.9, 0.3826, 0.8772], ["O", 0.202, 0.3422, 0.0356], ["O", 0.5403, 0.8886, 0.8969], ["O", 0.1345, 0.7827, 0.0192], ["Si", 0.137, 0.4368, 0.9662], ["Si", 0.5431, 0.3718, 0.0928], ["O", 0.9753, 0.8589, 0.8072], ["O", 0.8083, 0.2787, 0.9025], ["O", 0.757, 0.3664, 0.5973], ["O", 0.6517, 0.1704, 0.5514], ["O", 0.0478, 0.6287, 0.4355], ["O", 0.1991, 0.0441, 0.4983], ["O", 0.9405, 0.6412, 0.7741], ["O", 0.6737, 0.0018, 0.1687], ["O", 0.0227, 0.3707, 0.9256], ["Be", 0.8548, 0.8579, 0.8667], ["Si", 0.9492, 0.5314, 0.4353], ["O", 0.056, 0.0379, 0.6693], ["O", 0.7264, 0.935, 0.3908], ["Si", 0.2012, 0.9606, 0.3896], ["O", 0.2682, 0.4848, 0.4485], ["Be", 0.6471, 0.9652, 0.2867], ["O", 0.4624, 0.4653, 0.8189], ["Si", 0.0455, 0.2737, 0.4038], ["Be", 0.5389, 0.6169, 0.0671], ["Si", 0.1772, 0.0739, 0.161], ["Be", 0.9415, 0.0336, 0.5968], ["O", 0.0349, 0.1929, 0.5178], ["O", 0.5906, 0.7515, 0.4694], ["O", 0.536, 0.9315, 0.3319], ["O", 0.2212, 0.4745, 0.8611], ["O", 0.3264, 0.846, 0.9265], ["Be", 0.3383, 0.2009, 0.6689], ["O", 0.7543, 0.9139, 0.8173], ["Si", 0.2076, 0.8946, 0.9682], ["O", 0.3267, 0.9554, 0.3439], ["Si", 0.8315, 0.6049, 0.8452], ["Si", 0.9102, 0.6887, 0.2557], ["O", 0.6245, 0.3518, 0.4243]]}, "run_times": ["r²SCAN and HSE06 on the channel in our DFT code, 2 runs (3 to 12 atoms): 8 to 30 s each on 16 vCPUs (AMD EPYC, Intel Xeon).", "melt, quench and vibrations of the glass with PET-MAD, 6 runs (124 atoms): 3,229 to 3,577 s each on 4 vCPUs (AMD EPYC).", "r²SCAN relaxation of the glass in our DFT code, 6 runs (124 atoms): 152 to 653 s each on 16 vCPUs (AMD EPYC).", "levels of the glass in our DFT code, once with HSE06 and twice with dielectric-dependent PBE0, 6 runs (124 atoms): 196 to 462 s each on 16 vCPUs (AMD EPYC, Intel Xeon).", "melt and quench of the film with PET-MAD, 16 runs (147 atoms): 2,085 to 3,299 s each on 4 vCPUs (AMD EPYC).", "relaxation of the sheet on the film with PET-MAD and D3, 16 runs (183 atoms): 360 to 866 s each on 4 vCPUs (AMD EPYC).", "r²SCAN+rVV10 relaxation of the stack in our DFT code, 16 runs (183 atoms): 58 to 315 s each on 16 vCPUs (AMD EPYC, Intel Xeon)."]}